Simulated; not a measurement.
{"film": "amorphous In–Ga oxide (In:Ga = 3:1)", "defect": "one added H", "series": "Added H atoms in amorphous In–Ga oxide (In:Ga = 3:1), from site to site", "method": "Plane-wave PAW DFT in our DFT code, at the one k-point (¼, ¼, ¼) and at the film's own fixed lattice. r²SCAN found the structures, with the middle of a smooth cutoff at 330 eV in the searches and then at 540 eV. HSE06, DD-PBE0 and HISS are single points at those structures, at 510 eV. DD-PBE0 has 1/ε∞ = 0.255 of exact exchange, by the film's calculated ε∞, and HISS is a double range-separated hybrid. An even number of electrons was relaxed without spin, and then tested for a lower magnetic state in r²SCAN, but in the hybrids only at saddles with a narrow gap. \"HSE06, relaxed\" is no single point, but has each structure converged again in HSE06. At each charge DFT relaxed starting structures about the site, and for a full shell that stayed there a learned potential proposed more. The lowest form at the site was taken, which needn't be the lowest in the cell. Where hops were searched, it then settled, step by step, into any lower minimum that it reaches with its electrons kept, either over less than 0.2 eV or, if that minimum is no hop away, by a way no higher than its lowest hop. Values are for the settled form unless they say otherwise. H was searched throughout one sphere, of radius 3.5 Å about an O, so its forms lie at different places. At +1 it's a hydroxyl. At −1 it was searched as H⁻ on metal, and separately as a hydroxyl beside two electrons that metals trap within 4.2 Å of the H, and a level takes the lower of those in each method unless it says otherwise. That second search mostly began by drawing two metals together as the O between them made way. It had no learned potential, hops or settling, so how fast its form arises is unknown, and charge 0 wasn't started from it. A hop moves an O or H by over 1.5 Å to another site, or changes what an H is bonded to. It keeps any trapped electrons at every minimum and saddle on its way, and in r²SCAN has a barrier back of at least 0.15 eV. Its barrier is r²SCAN's highest saddle over the start, with no zero-point energy or correction for images. Where it has several, those within 0.1 eV of that one were tested too, and some lower ones, as where its prefactor is large. Its rate adds the waiting time over any of them that lengthens the wait by a quarter or more in some method. An untested one may still be the slowest. A rate is along that one way, and counts no time in any minimum but the start. A hop's end may fall further. A single hop may be undone, so these aren't the activation energies of diffusion. Climbing-image nudged elastic bands (NEBs) ran towards the likeliest neighbouring minima. A saddle was sought at each hump, and any that converged was relaxed down both sides, until saddles, or NEBs with no hump, joined the two ends, or a few rounds had run. The lowest hops found are given, with each sort of end in turn. Rates are from harmonic transition-state theory with quantum modes and no thermal expansion, times Skodje and Truhlar's tunnelling factor for a parabolic barrier. A prefactor is one saddle's rate divided by exp(−barrier/kT), so it includes the zero-point energy, which the barrier leaves out. Every method's rate has r²SCAN's prefactor, in which any other mode within 15 cm⁻¹ of zero counts as 15. The modes are the whole cell's, at the lower cutoff. Structures and charges are r²SCAN's. In, Ga and Zn count as bonded to O within 2.65, 2.35 and 2.5 Å, and to H within 2.45, 2.2 and 2.25. A bond to O is broken or made if it passes that by 0.15 Å on both sides. Coordinates are in Å from the O, the vacant site, the H or the middle of two H.", "film's_making": "The film is modelled by 8 cubic, periodic and stoichiometric cells of 180 atoms, with no surface and no hydrogen of their own. A learned potential cooled each from a melt, at 10 K/ps from 1,900 to 700 K, at no pressure. r²SCAN relaxed the cells to zero pressure, though a cube keeps a shear stress of about 1 GPa, and aged them: it put a vacancy (neutral, and +2) or a proton at each O, or a hydride beside each metal atom, relaxed, undid that and relaxed again, and kept any form that was over 0.04 eV lower with no O–O or metal–metal bond. A wider search can still find lower ones. A sputtered or ALD film isn't made so, and its structure may differ.", "known_errors": "At 34 sites r²SCAN's search was repeated with twice the effort and another seed. Of their 50 lowest barriers, 37 stayed within 0.05 eV. The rest moved by a median of 24%, and three several-fold, mostly as the defect began in another form. At the full cutoff and with opposite finite differences, 12 hops' r²SCAN prefactors moved by 0.08 of a decade (root mean square; 20%), but the harmonic approximation itself wasn't tested. Converged again in cells eight times as large, in r²SCAN at the lower cutoff, 61 barriers moved by 0.10 eV (root mean square; 12% of their mean), and most where the defect rearranges the film widely. Nine more had saddles whose filled level lay over r²SCAN's conduction edge or within 0.3 eV of it, and at least four of those ionised. Even with their electrons kept at the defect, the nine fell by 25% on average (17% in HSE06 at those structures), and two by over 75%. At the same structures, 31 r²SCAN barriers differed in VASP by 0.05 eV (root mean square; 6%). Against the RPA at the same structures, 36 barriers of defects with H were on average 12% lower in r²SCAN, and 7 to 8% in HSE06 and DD-PBE0, while HISS's scattered by 12%. For 24 of bare vacancies, the root mean square difference was 5% in HSE06 and DD-PBE0, 10% in r²SCAN and 14% in HISS. ", "lab_check": "We found no measurement of single hops in a film, or of H⁻'s, so only H⁺'s long-range diffusion was tested. For H⁺ in crystalline In₂O₃, HSE06's diffusivity at 450 °C was 6 times the measured one, within our bar of 30 times, but its activation energy was 44% (0.21 eV) too high, which misses our bar of 25%. In amorphous InGaZnO₄, HSE06's diffusivity (a geometric mean of eight cells) was off from four measured ones by a factor of 12 (from the logarithms' root mean square), within the bar of 30, being about 12 times too low at 100 °C and 19 times too high at 400. Its activation energy was 54% (0.44 eV) over the slope through those four, which misses the bar of 25%, and the other methods' were 46 to 68% over. The search was widened after the first comparison, in which HSE06 had a factor of 14 and 61%. The four are from one study, by way of a later paper's figure, of films rich in H whose ratio we took to be 1:1:1, and don't lie on one line: deuterium's slope up to 200 °C is 0.89 eV, and H's from 300 °C is 1.29. In crystalline ZnO, where we set no bar as measured slopes disagree, HSE06's diffusivity at 300 °C was about 85 times two measured ones, which traps may lower. Models of films' anneals and transistors' drift that were built on like calculations have missed their tests against measurements.", "cell": {"atoms": "In54 Ga18 O108", "side_Å": 13.26, "film's_density_g/cm³": 6.51}, "site": "cell 4, site 89, an O that was chosen at random, apart from its cell's others", "charges": [{"charge": "+1", "start": {"hydrogen_is": "a hydroxyl", "hydrogen": [{"nearest_O_Å": 0.994, "next_O_Å": 1.72, "between_those_O_Å": 2.7, "nearest_O's_metals": "In at 2.12 Å (6 O), In at 2.38 Å (6 O), In at 2.51 Å (6 O)", "Bader_charge_e": 0.6}]}, "search": "35 relaxations at neighbouring places, 57 NEBs and 67 saddles", "hops": [{"hop": "the proton moves to another O", "saddles_on_the_way": 3, "H_moves_Å": [1.5], "film's_change": {"furthest_move": "O by 1.34 Å", "move_over_0.5_Å": "11 O and 6 In", "bonds_broken": "7 In–O and 1 Ga–O", "bonds_made": "10 In–O"}, "saddle": {"its_unstable_mode_moves_most": "H", "hydrogen": [{"nearest_O_Å": 1.165, "next_O_Å": 1.27, "between_those_O_Å": 2.41, "nearest_O's_metals": "In at 2.20 Å (5 O), In at 2.22 Å (5 O), In at 2.36 Å (6 O)", "Bader_charge_e": 0.6}], "atoms_within_3.5_Å_of_the_moving_H_xyz": "H 0.00 0.00 0.00; O -0.06 0.37 1.10; O 0.38 -0.54 -1.09; In 1.99 -0.41 0.85; O -2.13 -1.08 0.32; In -2.12 1.27 0.39; In -0.95 -1.40 2.11; In -0.66 0.17 -2.81; O -0.77 2.81 -0.22; In -1.12 -2.60 -0.80; O -2.18 1.28 -1.78; O -0.12 -3.09 1.07; In 0.92 3.04 0.94; O 3.12 1.22 0.27; O 2.72 -1.99 -0.28; In 2.02 -1.55 -2.27", "imaginary_wavenumber_cm⁻¹": 694}, "end": {"hydrogen_is": "a hydroxyl", "hydrogen": [{"nearest_O_Å": 0.973, "next_O_Å": 2.22, "between_those_O_Å": 2.85, "nearest_O's_metals": "In at 2.15 Å (5 O), In at 2.21 Å (5 O)", "Bader_charge_e": 0.58}]}, "end_over_the_start_eV": {"r²SCAN": 0.67, "HSE06": 0.69, "DD-PBE0": 0.69, "HISS": 0.75, "HSE06, relaxed": 0.67}, "barrier_eV": {"r²SCAN": 0.95, "HSE06": 0.98, "DD-PBE0": 0.99, "HISS": 1.07, "HSE06, relaxed": 0.96}, "barrier's_range_across_methods": {"eV": 0.12, "percent_of_their_mean": 12}, "zero-point_change_eV": -0.15, "other_saddles_that_slow_it": [{"over_r²SCAN's_highest_eV": {"r²SCAN": -0.18, "HSE06": -0.16, "DD-PBE0": -0.16, "HISS": -0.17}, "imaginary_wavenumber_cm⁻¹": 52, "zero-point_change_eV": -0.06, "prefactor_THz": {"100 °C": 450.0, "250 °C": 370.0, "400 °C": 340.0}}], "rates": {"100 °C": {"prefactor_THz": 14000.0, "log10_of_the_rate_per_second": {"r²SCAN": 3.3, "HSE06": 2.8, "DD-PBE0": 2.8, "HISS": 1.7, "HSE06, relaxed": 3.0}, "range_in_decades": 1.6, "H's_rate_over_D's": 3.0}, "250 °C": {"prefactor_THz": 5500.0, "log10_of_the_rate_per_second": {"r²SCAN": 6.5, "HSE06": 6.1, "DD-PBE0": 6.1, "HISS": 5.4, "HSE06, relaxed": 6.3}, "range_in_decades": 1.2, "H's_rate_over_D's": 2.1}, "400 °C": {"prefactor_THz": 3400.0, "log10_of_the_rate_per_second": {"r²SCAN": 8.3, "HSE06": 8.0, "DD-PBE0": 8.0, "HISS": 7.4, "HSE06, relaxed": 8.1}, "range_in_decades": 0.9, "H's_rate_over_D's": 1.7}}, "notes": ["Its prefactor is unusually large, as the modes are much softer at the saddle. The harmonic rate may be too high.", "Its rates, and H's over D's (in r²SCAN), count the other saddle given too, while the barrier and the prefactor beside them are those of r²SCAN's highest alone. A height over it is from single points at both saddles, as the search left them, with spin tested only at a narrow gap. Relaxed HSE06 takes HSE06's."]}, {"hop": "the proton moves to another O", "saddles_on_the_way": 4, "H_moves_Å": [2.76], "film's_change": {"furthest_move": "O by 1.29 Å", "move_over_0.5_Å": "11 O and 5 In", "bonds_broken": "7 In–O and 1 Ga–O", "bonds_made": "9 In–O"}, "saddle": {"its_unstable_mode_moves_most": "H", "hydrogen": [{"nearest_O_Å": 0.975, "next_O_Å": 1.94, "between_those_O_Å": 2.75, "nearest_O's_metals": "In at 2.16 Å (5 O), Ga at 2.17 Å (5 O), In at 2.31 Å (6 O), In at 2.63 Å (6 O)", "Bader_charge_e": 0.58}], "atoms_within_3.5_Å_of_the_moving_H_xyz": "H 0.00 0.00 0.00; O -0.55 -0.55 0.59; O 1.82 0.05 -0.68; O -0.79 1.87 -1.18; In 0.25 -2.31 -0.37; In -0.62 2.04 1.09; O 1.16 1.13 1.93; In 0.73 0.81 -2.31; O -0.40 -1.33 -2.20; In 0.56 -0.83 2.60; Ga -2.56 -0.51 1.40; In 2.97 0.25 1.11; O -2.47 1.30 1.66; O 1.24 -2.61 1.52; O -3.15 -1.10 -0.37; O -1.54 -1.33 2.78", "imaginary_wavenumber_cm⁻¹": 247}, "end": {"hydrogen_is": "a hydroxyl", "hydrogen": [{"nearest_O_Å": 0.975, "next_O_Å": 1.95, "between_those_O_Å": 2.75, "nearest_O's_metals": "Ga at 1.99 Å (5 O), In at 2.19 Å (6 O), In at 2.45 Å (6 O)", "Bader_charge_e": 0.59}]}, "end_over_the_start_eV": {"r²SCAN": 0.78, "HSE06": 0.78, "DD-PBE0": 0.78, "HISS": 0.78, "HSE06, relaxed": 0.78}, "barrier_eV": {"r²SCAN": 1.04, "HSE06": 1.04, "DD-PBE0": 1.04, "HISS": 1.04, "HSE06, relaxed": 1.04}, "barrier's_range_across_methods": {"eV": 0.01, "percent_of_their_mean": 1}, "zero-point_change_eV": -0.04, "rates": {"100 °C": {"prefactor_THz": 87.0, "log10_of_the_rate_per_second": {"r²SCAN": -0.1, "HSE06": -0.2, "DD-PBE0": -0.1, "HISS": -0.1, "HSE06, relaxed": -0.1}, "range_in_decades": 0.1, "H's_rate_over_D's": 1.2}, "250 °C": {"prefactor_THz": 85.0, "log10_of_the_rate_per_second": {"r²SCAN": 3.9, "HSE06": 3.9, "DD-PBE0": 3.9, "HISS": 3.9, "HSE06, relaxed": 3.9}, "range_in_decades": 0.1, "H's_rate_over_D's": 1.2}, "400 °C": {"prefactor_THz": 87.0, "log10_of_the_rate_per_second": {"r²SCAN": 6.2, "HSE06": 6.1, "DD-PBE0": 6.1, "HISS": 6.2, "HSE06, relaxed": 6.2}, "range_in_decades": 0.1, "H's_rate_over_D's": 1.2}}}, {"hop": "the proton moves to another O", "saddles_on_the_way": 5, "H_moves_Å": [2.68], "film's_change": {"furthest_move": "O by 1.29 Å", "move_over_0.5_Å": "8 O and 5 In", "bonds_broken": "7 In–O and 2 Ga–O", "bonds_made": "7 In–O"}, "saddle": {"its_unstable_mode_moves_most": "H", "hydrogen": [{"nearest_O_Å": 1.214, "next_O_Å": 1.23, "between_those_O_Å": 2.41, "nearest_O's_metals": "In at 2.12 Å (5 O), In at 2.19 Å (6 O), In at 2.23 Å (6 O)", "Bader_charge_e": 0.58}], "atoms_within_3.5_Å_of_the_moving_H_xyz": "H 0.00 0.00 0.00; O 0.94 0.70 0.31; O -0.75 -0.73 -0.65; In 0.38 1.09 -1.81; In 0.33 -2.16 0.39; O -1.43 1.78 -0.42; In -0.24 2.14 1.33; In -2.82 -0.08 0.00; O -2.01 -0.51 1.93; O 2.29 -1.82 -0.29; In 2.63 -0.19 1.37; O 1.17 -1.54 2.31; O 0.07 1.19 3.21", "imaginary_wavenumber_cm⁻¹": 948}, "end": {"hydrogen_is": "a hydroxyl", "hydrogen": [{"nearest_O_Å": 0.974, "next_O_Å": 2.01, "between_those_O_Å": 2.77, "nearest_O's_metals": "In at 2.19 Å (5 O), In at 2.23 Å (6 O), In at 2.28 Å (6 O)", "Bader_charge_e": 0.54}]}, "end_over_the_start_eV": {"r²SCAN": 1.42, "HSE06": 1.48, "DD-PBE0": 1.48, "HISS": 1.55, "HSE06, relaxed": 1.47}, "barrier_eV": {"r²SCAN": 1.67, "HSE06": 1.75, "DD-PBE0": 1.76, "HISS": 1.87, "HSE06, relaxed": 1.73}, "barrier's_range_across_methods": {"eV": 0.2, "percent_of_their_mean": 11}, "zero-point_change_eV": -0.15, "rates": {"100 °C": {"prefactor_THz": 39000.0, "log10_of_the_rate_per_second": {"r²SCAN": -5.9, "HSE06": -7.0, "DD-PBE0": -7.2, "HISS": -8.6, "HSE06, relaxed": -6.8}, "range_in_decades": 2.7, "H's_rate_over_D's": 3.9}, "250 °C": {"prefactor_THz": 12000.0, "log10_of_the_rate_per_second": {"r²SCAN": 0.0, "HSE06": -0.8, "DD-PBE0": -0.8, "HISS": -1.9, "HSE06, relaxed": -0.6}, "range_in_decades": 1.9, "H's_rate_over_D's": 2.7}, "400 °C": {"prefactor_THz": 7100.0, "log10_of_the_rate_per_second": {"r²SCAN": 3.4, "HSE06": 2.8, "DD-PBE0": 2.7, "HISS": 1.9, "HSE06, relaxed": 2.9}, "range_in_decades": 1.5, "H's_rate_over_D's": 2.2}}, "notes": ["Its prefactor is unusually large, as the modes are much softer at the saddle. The harmonic rate may be too high, or another of its saddles may limit it."]}], "notes": ["The search ended while the defect was still finding lower forms, so few of this one's hops were tried."]}, {"charge": "−1", "start": {"hydrogen_is": "H on metal", "hydrogen": [{"nearest_O_Å": 2.267, "its_metals": "Ga at 1.68 Å (4 O), In at 1.74 Å (5 O)", "Bader_charge_e": -0.44}]}, "search": "22 relaxations at neighbouring places, 12 NEBs and 19 saddles", "ionising": "It can give electrons to the conduction band, as it becomes a hydroxyl. In r²SCAN the lowest such way found has its top 0.83 eV over the start. That is only an upper bound, and has no rate, since the band lies well over its true edge at this k-point.", "hops": "None with a converged saddle and its electrons trapped all the way was found within about 2.5 eV, which doesn't show that there is none."}], "note_on_the_runs": "A run of rough relaxations has up to four, with the time of all and the steps of the longest.", "run_times": ["rough r²SCAN relaxations of a search, in our DFT code, 11 runs (181 atoms): 174 to 547 s each on 8 vCPUs (AMD EPYC).", "rough r²SCAN bands, with their saddles and descents, in our DFT code, 69 runs (181 atoms): 182 to 2,812 s each on 8 vCPUs (AMD EPYC, AMD EPYC 9755, Intel Xeon).", "rough r²SCAN relaxations of a search, in our DFT code, 4 runs (181 atoms): 735 to 1,133 s each on 4 vCPUs (AMD EPYC 9755).", "r²SCAN saddle search and single point, in our DFT code, 4 runs (181 atoms): 213 to 511 s each on 8 vCPUs (AMD EPYC, AMD EPYC 9755).", "single points in HSE06, DD-PBE0, HISS, with the search for lower states, in our DFT code, 6 runs (181 atoms): 40 to 57 s each on one H100.", "HSE06 saddle search and single point, in our DFT code, 3 runs (181 atoms): 31 to 32 s each on one H100.", "r²SCAN relaxation and single point, in our DFT code, 3 runs (181 atoms): 360 to 542 s each on 8 vCPUs (AMD EPYC 9755).", "HSE06 relaxation and single point, in our DFT code, 3 runs (181 atoms): 23 to 48 s each on one H100.", "the whole cell's rough r²SCAN force constants, by finite differences, in our DFT code, 5 runs (181 atoms): 225 to 289 s each on one H100.", "single points in r²SCAN, HSE06, DD-PBE0, HISS, with the search for lower states, in our DFT code, 2 runs (181 atoms): 49 to 78 s each on one H100."]}